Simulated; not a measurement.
{"formula": "Y12Co6In", "space_group": "Im-3", "property": "magnetic ordering temperature, exchange couplings and magnons", "method": {"name": "r²SCAN linear response, with a classical Monte Carlo", "program": "The DFT code and UppASD 6.0.2"}, "notes": ["The spins are turned slightly, with all the electrons free to relax, and the energy is mapped on E = −Σ J e·e over pairs of unit vectors, so a positive J favours parallel spins.", "The Curie–Weiss temperature is much rougher than an ordering temperature, and can have the wrong sign where couplings compete.", "A coupling's neighbours are the number of such pairs that an atom of its first site has, on average.", "The remaining notes are on the crystal's structure and ground state.", "r²SCAN puts the magnetic metals Cr, Fe and Co too low in energy beside many of their compounds, so one that has been made can seem unstable, most of all where that element is among its competing phases.", "r²SCAN can give a metal moments that are too large, or that the real one lacks, and can choose the wrong order."], "caution": "Some of these results are doubtful; see the notes after them.", "structure": {"cell": {"a": 9.744}, "sites": [["Y", "24g", 0, 0.191, 0.302], ["Co", "12e", 0.1112, 0, 0.5], ["In", "2a", 0, 0, 0]], "relaxed_in": "r²SCAN", "starting_structure": "a calculated one from the Alexandria database"}, "values": {"curie_temperature_K": 230, "mean_field_temperature_K": 396, "curie_weiss_temperature_K": 396, "model_keeps_the_order": true, "magnon_bandwidth_meV": 371, "mean_spins_by_hirshfeld_partitioning_μB": {"Co": 0.89}, "chief_couplings": [{"pair": "Co–Co", "distance_Å": 2.17, "neighbours": 1, "J_meV": 58.1}, {"pair": "Co–Co", "distance_Å": 3.94, "neighbours": 4, "J_meV": 3.1}, {"pair": "Co–Co", "distance_Å": 6.05, "neighbours": 4, "J_meV": 3.5}, {"pair": "Co–Co", "distance_Å": 6.27, "neighbours": 8, "J_meV": 1.8}, {"pair": "Co–Co", "distance_Å": 7.4, "neighbours": 4, "J_meV": -1.2}, {"pair": "Co–Co", "distance_Å": 9.74, "neighbours": 4, "J_meV": 0.9}, {"pair": "Co–Co", "distance_Å": 9.74, "neighbours": 2, "J_meV": 0.2}]}, "ground_state": {"method": "r²SCAN", "program": "dft", "energy_above_hull_meV_per_atom": 15, "magnetic_order": "ferrimagnetic"}, "notes_on_the_results": {"notes": ["In this calculation it is a metal. The moment on Y (0.35 μB) counts as induced, and not as a spin. Induced moments are by Hirshfeld's partitioning. The spins of Co are given the atoms' own moments, by Hirshfeld's partitioning, since the DFT code's figure for the moment that turns with each is much smaller, or of the other sign. The magnons depend on that choice, and are rough.", "All of one atom's couplings add up to: Co +102 meV. The model fades them out between 12 and 24 Å, and each sum is of the faded ones, though the chief couplings are given whole.", "In the model this order is stable against every small turn, so no spiral, canting or other order lies lower.", "Moments this small change their size as they turn, which the model leaves out, so the temperatures may be wrong by a factor of two or more.", "The magnons are from linear spin-wave theory without anisotropy, and the stiffness D of ħω = Dq² is 3410 meV Å². That is an exchange stiffness A of 3.4 pJ/m. The stiffness is for the crystal's own net moment, which is 0.21 times the sum of the model's spins. With the two so far apart, neither stiffness is given as a value. The higher magnons would be broadened by the electrons' spin flips. The model holds these small moments at a fixed size, so its magnons may be far off.", "The response is on a k-mesh of 216 points, with a smearing of 0.1 eV.", "A metal's distant couplings converge slowly. In our test on 142 metals of up to 16 atoms, by the force theorem, a k-mesh 1.5 times as fine, with the couplings faded out by 36 Å, changed the mean-field temperature by a median 1%. It changed those stiffnesses and magnon speeds that we would give as values by a median 3%, and one in ten by over 14%, and it reversed the order's stability against small turns in 9 of the metals."]}, "run_times": {"this_property": ["r²SCAN single point (19 atoms, 32 k-points, spin-polarised, light settings): 15 s on 4 vCPUs (AMD EPYC).", "r²SCAN single point with exchange couplings (19 atoms, 6×6×6 k-mesh, spin-polarised): 16 min on 16 vCPUs (Intel Xeon).", "UppASD, classical Heisenberg Monte Carlo temperature scan with the model's ground state and spin waves (6 spins and 2,283 couplings per cell, supercells of some thousands of spins): 6.2 min on 2 vCPUs (AMD EPYC).", "Together these used 4.4 vCPU-hours."]}}